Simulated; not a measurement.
{"formula": "Zn2BeO3", "space_group": "Imm2", "property": "infrared spectrum", "method": {"name": "r²SCAN, from the harmonic vibrations at Γ and the Born charges", "program": "dft", "known_error": "In our tests of r²SCAN on 200 measured infrared and Raman lines of 41 crystals, half of the frequencies were within 1.6% and nine in ten within 7%, soft ones worst, but no intensity was compared with a measurement."}, "notes": ["By symmetry, the optical modes are 2A2, seen in Raman spectra alone; and 5A1 + 3B1 + 5B2, seen in both Raman and infrared spectra.", "Only a few kinds of bond are examined in naming a mode's motion, so it may also stretch others.", "The lines are at their harmonic, transverse frequencies. Stability away from Γ wasn't calculated. Intensities are areas, averaged over directions and for a mole of the formula as it's written. A relative one has the largest as 100, and is null where symmetry forbids the line. Brackets give the direction of the field that is absorbed. Only the main shares of the kinetic energy are given.", "The remaining notes are on the crystal's structure and ground state.", "The gap of an oxide of Zn, Cd, In or tetravalent Sn in r²SCAN is often half the real one."], "caution": "Some of these results are doubtful; see the notes after them.", "values": {"infrared_active_lines": 13, "strongest_line_cm-1": 471, "its_intensity_km_per_mol": 812, "total_intensity_km_per_mol": 3793, "highest_polar_longitudinal_frequency_cm-1": 883, "lines": [{"frequency_cm-1": 120, "symmetry": "A2", "relative_intensity": null, "raman_active": true, "kinetic_energy": "Zn 91%"}, {"frequency_cm-1": 206, "symmetry": "A1 (∥ c)", "relative_intensity": 0, "raman_active": true, "kinetic_energy": "Zn 94%"}, {"frequency_cm-1": 217, "symmetry": "B2 (∥ b)", "relative_intensity": 1, "raman_active": true, "kinetic_energy": "Zn 93%"}, {"frequency_cm-1": 250, "symmetry": "B1 (∥ a)", "relative_intensity": 23, "raman_active": true, "kinetic_energy": "O 61%, Zn 23%, Be 17%"}, {"frequency_cm-1": 353, "symmetry": "B2 (∥ b)", "relative_intensity": 51, "raman_active": true, "kinetic_energy": "O 58%, Zn 32%"}, {"frequency_cm-1": 388, "symmetry": "A1 (∥ c)", "relative_intensity": 58, "raman_active": true, "kinetic_energy": "O 61%, Zn 31%"}, {"frequency_cm-1": 419, "symmetry": "B1 (∥ a)", "relative_intensity": 30, "raman_active": true, "kinetic_energy": "Be 52%, O 45%", "motion": "stretches Be–O"}, {"frequency_cm-1": 463, "symmetry": "A2", "relative_intensity": null, "raman_active": true, "kinetic_energy": "O 91%"}, {"frequency_cm-1": 471, "symmetry": "B1 (∥ a)", "relative_intensity": 100, "raman_active": true, "kinetic_energy": "O 68%, Be 26%"}, {"frequency_cm-1": 511, "symmetry": "B2 (∥ b)", "relative_intensity": 6, "raman_active": true, "kinetic_energy": "O 99%"}, {"frequency_cm-1": 554, "symmetry": "A1 (∥ c)", "relative_intensity": 7, "raman_active": true, "kinetic_energy": "O 94%"}, {"frequency_cm-1": 586, "symmetry": "B2 (∥ b)", "relative_intensity": 2, "raman_active": true, "kinetic_energy": "O 94%"}, {"frequency_cm-1": 608, "symmetry": "A1 (∥ c)", "relative_intensity": 15, "raman_active": true, "kinetic_energy": "O 85%"}, {"frequency_cm-1": 719, "symmetry": "A1 (∥ c)", "relative_intensity": 74, "raman_active": true, "kinetic_energy": "Be 70%, O 30%", "motion": "stretches Be–O"}, {"frequency_cm-1": 748, "symmetry": "B2 (∥ b)", "relative_intensity": 99, "raman_active": true, "kinetic_energy": "Be 82%, O 18%", "motion": "stretches Be–O"}]}, "structure": {"cell": {"a": 2.985, "b": 9.104, "c": 4.371}, "sites": [["Zn", "4d", 0, 0.3382, 0], ["Be", "2a", 0, 0, 0.0028], ["O", "2b", 0, 0.5, 0.298], ["O", "4d", 0, 0.1483, 0.2114]], "relaxed_in": "r²SCAN", "starting_structure": "a calculated one from the Alexandria database"}, "ground_state": {"method": "r²SCAN", "program": "dft", "energy_above_hull_meV_per_atom": 64, "magnetic_order": "none"}, "notes_on_the_results": {"notes": ["The second strongest line, at 748 cm⁻¹, is 99% as strong as the strongest, so a small error could make them change places.", "The Born charges, as means over directions and each element's atoms, are 2.03 for Zn, 1.94 for Be and −2.00 for O."]}, "run_times": {"this_property": ["r²SCAN DFPT Γ-point phonons, permittivity and Born charges with their ground state (6 atoms, 243 k-points, further k-points of its own for the field's response): 36 s on 4 vCPUs (Intel Xeon 6975P-C)."]}}